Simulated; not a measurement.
{"material": "amorphous Nb₆₂Bi₃₈ oxide", "nominal_atomic_percent": {"Bi": 12.18, "Nb": 19.87, "O": 67.95}, "how_its_cells_were_made": "The learned potential PET-MAD-S 1.6 cooled 6 melts of about 100 atoms (starting temperature 3600 to 4000 K) at 80 to 87 K/ps, with its pressure corrected to DFT's, to 45% of their starting temperature, and then to 300 K in a few ps. VASP, in r²SCAN+rVV10 without spin, then relaxed each glass's atoms and volume at 0 K. Springs kept the hot anions from pairing. So fast a quench leaves more disorder than a real glass has, and the composition may really crystallise or unmix.", "cells": 6, "density": {"method": "The volume that VASP's r²SCAN+rVV10 gave after the learned potential's quench.", "known_error": "It was 4% from the measured density (root mean square) in 45 oxide glasses and dense films.", "g_per_cm3": 6.07}, "thermal_conductivity": {"method": "Calculated by the harmonic theory of Allen and Feldman, in r²SCAN+rVV10 without spin, by our plane-wave PAW DFT code. That relaxed each cell's atoms again at its volume, to 0.003 eV/Å, and found its force constants by perturbation theory, at 500 eV and Γ. They were interpolated to 4×4×4 wavevectors, with the long-ranged forces of the Born charges. A mode's diffusivity sums its couplings to the others by the heat flux, and we gave that sum's delta function a Gaussian's standard deviation of 0.96 to 1 meV, which is four spacings of the lower half of the modes. The modes have Bose–Einstein statistics, and the structure is frozen at every temperature. Anharmonicity, the long free paths of sound waves, any electrons' heat and a film's interfaces are left out.", "known_error": "It usually reads low, and it failed its check on films. For about 55 bulk oxide glasses at room temperature, it gave a median 0.8 of the measured value, and 0.65 to 1.1 for eight in ten. About a quarter of those were measured as diffusivities, which we multiplied by our own heat capacities. For 19 oxide and nitride films the median was 0.8 too, but that range was 0.5 to 1.6, and it predicted the changes between one laboratory's films no better than assuming none. In–Zn and In–Ga–Zn oxides read 0.45 to 0.75, and no oxide of Hf or Zr could be checked. Other temperatures are nearly unchecked, and the cold values can be much lower still, as Si₃N₄'s was at 100 K.", "numerical_tests": "In tests on three to fourteen oxide cells each, other k-points, a higher cutoff or HSE06 moved the value at 300 K by under 2%. Twice the atoms moved Al₂O₃'s by 2%, and SiO₂'s by −1 ± 8%. VASP's force constants, with our own sum, agreed within 3% in two cells.", "cautions": ["Some of these results are doubtful; see the notes after them."], "at_300_k_w_per_m_k": 0.662, "its_standard_error_over_the_cells": 0.02, "by_cell_at_300_k_w_per_m_k": {"1": 0.592, "2": 0.638, "3": 0.637, "4": 0.745, "5": 0.67, "6": 0.691}, "thermal_diffusivity_at_300_k_mm2_per_s": 0.31, "by_temperature_w_per_m_k": {"100 K": 0.34, "150 K": 0.463, "200 K": 0.552, "250 K": 0.616, "300 K": 0.662, "400 K": 0.721, "500 K": 0.754, "600 K": 0.774}, "notes_on_the_results": {"cautions": ["In cells 2, 4, 5 and 6, some interpolated modes away from Γ are imaginary, and are left out."]}}, "minimum_thermal_conductivity": {"method": "Cahill and Pohl's formula, for comparison, with the speeds of sound from Voigt's averages of VASP's r²SCAN+rVV10 elastic constants. For those a learned potential proposed how the ions follow a strain.", "known_error": "For about 75 oxides and nitrides, the value at 300 K was a median 1.0 times the measured one, and 0.7 to 1.6 for eight in ten. Such cells' Young's moduli average about a fifth under the measured ones, so the speeds are probably a tenth low.", "longitudinal_and_transverse_speeds_km_per_s": [3.72, 2.02], "at_300_k_w_per_m_k": 0.67, "at_high_temperature_w_per_m_k": 0.71}, "thermodynamics": {"method": "Our harmonic sums over the same r²SCAN+rVV10 modes of our DFT code, at constant volume.", "known_error": "They weren't checked against measurements. They leave out anharmonicity, expansion, the glass transition and the configurational entropy.", "heat_capacity_j_per_g_k": {"100 K": 0.165, "150 K": 0.234, "200 K": 0.286, "250 K": 0.324, "300 K": 0.352, "400 K": 0.388, "500 K": 0.409, "600 K": 0.421}, "vibrational_entropy_at_300_k_j_per_k_and_mole_of_atoms": 22.8, "zero_point_energy_mev_per_atom": 64.2}, "vibrations": {"method": "Our sums over the same harmonic r²SCAN+rVV10 modes and Allen–Feldman diffusivities of our DFT code, with the cells pooled. A participation ratio is 1 where all atoms share a mode's energy equally.", "known_error": "They weren't checked against measurements. In four cells of various glasses, VASP's wavenumbers agreed within about 5 cm⁻¹ (root mean square). So small a cell describes the lowest band poorly, and overstates a localised mode's participation ratio.", "columns": ["per cent of the modes", "their mean diffusivity in mm²/s", "per cent of the conductivity at 300 K", "their mean participation ratio at Γ", "per cent of the infrared intensity at Γ, by the Born charges of every cell"], "by_wavenumber_per_cm": {"0 to 50": [4.4, 0.508, 9.3, 0.16, 0.4], "50 to 100": [10.1, 0.338, 14.1, 0.21, 2.5], "100 to 150": [9.3, 0.311, 11.8, 0.38, 3.7], "150 to 200": [9.2, 0.314, 11.3, 0.41, 4.4], "200 to 250": [8.8, 0.319, 10.7, 0.41, 6.1], "250 to 300": [8.3, 0.312, 9.4, 0.4, 7.9], "300 to 350": [7.5, 0.31, 8.0, 0.38, 7.3], "350 to 400": [6.7, 0.271, 5.9, 0.35, 7.5], "400 to 450": [6.0, 0.229, 4.1, 0.28, 7.1], "450 to 500": [5.0, 0.207, 2.9, 0.22, 7.3], "500 to 550": [4.2, 0.247, 2.6, 0.2, 11.0], "550 to 600": [3.8, 0.293, 2.5, 0.22, 8.6], "600 to 650": [4.0, 0.288, 2.4, 0.24, 9.1], "650 to 700": [3.3, 0.326, 2.0, 0.24, 7.5], "700 to 750": [2.0, 0.37, 1.2, 0.25, 4.5], "750 to 800": [1.8, 0.325, 0.8, 0.2, 1.4], "800 to 850": [2.6, 0.178, 0.6, 0.16, 1.6], "850 to 900": [2.4, 0.143, 0.4, 0.12, 1.6], "900 to 950": [0.6, 0.06, 0.0, 0.06, 0.5]}}, "dielectric_response": {"method": "Perturbation theory in r²SCAN+rVV10 by our DFT code, on a shifted 2×2×2 mesh, with the ions' part from the harmonic modes at Γ. One soft mode can dominate that part in a cell, so these are medians over every cell.", "known_error": "These weren't themselves checked against measurements. In 356 oxide cells both constants were a median 2% above those of a method in VASP, whose static constant erred by about 25% against measured oxides. That one was 1.6 to 1.8 times too high for five of nine films with much La or Zr, and only 0.4 to 0.6 of the four highest measured constants, those of Nb₂O₅, SrTa₂O₆, LaLuO₃ and a bismuth borate.", "electronic_dielectric_constant": 4.89, "static_dielectric_constant": 34.6, "mean_born_charges_e": {"Bi": 4.61, "Nb": 6.04, "O": -2.59}}, "run_times": ["r²SCAN+rVV10 relaxation, perturbation theory with a field and Allen–Feldman sums in our DFT code, 6 runs (99 to 100 atoms): 668 to 801 s each on 16 vCPUs (AMD EPYC)."]}